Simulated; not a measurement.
{"formula": "Ba2Cu3P4", "space_group": "Ibam", "property": "Seebeck coefficient against doping and temperature", "of": {"carriers": "electrons"}, "method": {"name": "Boltzmann equation at a constant relaxation time, on HSE06's bands with spin–orbit coupling, as our own script fitted them to its levels and r²SCAN's", "program": "The DFT code and BoltzTraP2 26.3.1", "known_error": "In our tests on five undoped semimetals at 300 K, it had the wrong sign in two, and missed the measured coefficients by 8 to 79 μV/K, while it gave another, Fe₂VAl, a false gap of about 1 eV. In later tests with the DFT code on ScAs and WSi₂, whose bands overlap by over 1 eV, it had the right signs, and missed their small coefficients by up to 7 μV/K. Our only test on a doped crystal whose bands overlap by over 0.1 eV in r²SCAN was Cu₃SbSe₄, which is really a semiconductor, and there it missed measured coefficients by up to 370 μV/K."}, "notes": ["Each mass is that of one parabolic band with as many electrons and the same conductivity or Seebeck coefficient. Those are of the electrons alone, and count the undoped crystal's own among them. The Seebeck mass is null where no such band was found.", "The values without an axis are for grains of all orientations side by side.", "While one sign of carrier conducts, the coefficient depends on how the relaxation time changes with energy, and not on its length. The second set of values has scattering in proportion to the density of states, which in doped crystals missed measurements by more, nearly always falling short, and sometimes had the wrong sign. Among undoped semimetals it had the measured sign in CoSi, NbP, NbAs, TaAs and ScAs, but on r²SCAN's bands not in Fe₂VAl.", "Doping only moves the Fermi level in the static crystal's bands, which is crude at 10²¹ per cm³. Phonon drag and polarons are left out, and whether the crystal can be so doped or so heated isn't calculated."], "caution": "Some of these results are doubtful; see the notes after them.", "structure": {"cell": {"a": 9.341, "b": 12.358, "c": 6.193}, "sites": [["Ba", "8j", 0.202, 0.3911, 0], ["Cu", "4a", 0, 0, 0.25], ["Cu", "8g", 0, 0.2187, 0.25], ["P", "8j", 0.1324, 0.1215, 0], ["P", "8j", 0.1329, 0.6613, 0]], "relaxed_in": "r²SCAN", "starting_structure": "a calculated one from the Materials Project"}, "values": {"net_doping_per_cm3": [1e+18, 1e+19, 1e+20, 1e+21], "seebeck_coefficient_microvolt_per_K": {"300 K": [-2, -2, -1, 6], "600 K": [-3, -3, -2, 7], "900 K": [-3, -3, -2, 8]}, "seebeck_coefficient_with_scattering_by_density_of_states_microvolt_per_K": {"300 K": [-20, -19, -19, -10], "600 K": [-27, -27, -27, -18], "900 K": [-31, -31, -31, -24]}, "seebeck_coefficient_by_axis_microvolt_per_K": {"a": {"300 K": [-3, -3, -1, 6], "600 K": [-8, -8, -6, 7], "900 K": [-10, -9, -8, 7]}, "b": {"300 K": [4, 4, 4, 6], "600 K": [6, 6, 7, 9], "900 K": [6, 6, 6, 10]}, "c": {"300 K": [-4, -4, -3, 5], "600 K": [-2, -2, -1, 6], "900 K": [0, 0, 1, 8]}}, "conductivity_over_relaxation_time_1e18_per_ohm_m_s": {"300 K": [190, 190, 190, 180], "600 K": [180, 180, 180, 180], "900 K": [180, 180, 180, 170]}, "conductivity_over_relaxation_time_by_axis_1e18_per_ohm_m_s": {"a": {"300 K": [250, 250, 250, 240], "600 K": [240, 240, 240, 240], "900 K": [230, 230, 230, 230]}, "b": {"300 K": [120, 120, 120, 110], "600 K": [120, 120, 120, 110], "900 K": [120, 120, 120, 110]}, "c": {"300 K": [190, 190, 190, 190], "600 K": [190, 190, 190, 180], "900 K": [180, 180, 180, 180]}}, "undoped_seebeck_coefficient_microvolt_per_K": {"300 K": -2, "600 K": -3, "900 K": -3}, "undoped_seebeck_coefficient_with_scattering_by_density_of_states_microvolt_per_K": {"300 K": -20, "600 K": -27, "900 K": -31}, "undoped_seebeck_coefficient_by_axis_microvolt_per_K": {"a": {"300 K": -3, "600 K": -8, "900 K": -10}, "b": {"300 K": 4, "600 K": 6, "900 K": 6}, "c": {"300 K": -4, "600 K": -2, "900 K": 0}}, "undoped_conductivity_over_relaxation_time_1e18_per_ohm_m_s": {"300 K": 190, "600 K": 180, "900 K": 180}, "undoped_conductivity_over_relaxation_time_by_axis_1e18_per_ohm_m_s": {"a": {"300 K": 250, "600 K": 240, "900 K": 230}, "b": {"300 K": 120, "600 K": 120, "900 K": 120}, "c": {"300 K": 190, "600 K": 190, "900 K": 180}}, "undoped_carriers_of_each_sign_per_cm3": {"300 K": 1.4e+21, "600 K": 1.4e+21, "900 K": 1.5e+21}, "fermi_level_above_the_conduction_band_bottom_eV": {"300 K": [0.52, 0.52, 0.53, 0.61], "600 K": [0.52, 0.52, 0.53, 0.62], "900 K": [0.53, 0.53, 0.54, 0.63]}, "conductivity_mass_in_electron_masses": {"300 K": [0.35, 0.35, 0.36, 0.48], "600 K": [0.39, 0.39, 0.4, 0.51], "900 K": [0.43, 0.43, 0.44, 0.55]}, "seebeck_mass_in_electron_masses": {"300 K": [0.63, 0.62, 0.55, null], "600 K": [0.63, 0.63, 0.59, 0.15], "900 K": [0.57, 0.57, 0.54, 0.23]}, "highest_power_factor_over_relaxation_time_1e10_W_per_m_K2_s": {"300 K": 0.057, "600 K": 0.16, "900 K": 0.14}, "doping_at_that_power_factor_per_cm3": {"300 K": 1e+17, "600 K": 1e+17, "900 K": 1e+17}, "seebeck_coefficient_at_that_power_factor_microvolt_per_K": {"300 K": -2, "600 K": -3, "900 K": -3}, "overlap_of_these_bands_eV": 1.61}, "ground_state": {"method": "r²SCAN", "program": "dft", "energy_above_hull_meV_per_atom": 0, "magnetic_order": "none"}, "notes_on_the_results": {"notes": ["The bands are r²SCAN's, corrected by a fit to HSE06's own levels at 48 k-points. Near the edges the fit misses a point that is left out of it by about 16 meV, on average.", "The bands have an overlap of 1.61 eV, against an overlap of 1.28 eV in r²SCAN with spin–orbit coupling. A narrow gap or an overlap can change much with the method, and these results with it. HSE06 was made self-consistent on a thin k-mesh, which can widen a narrow gap by about 0.05 eV.", "Within 0.3 eV of their bottom, the conduction bands have minima at the zone-boundary point k = (0.5, 0.5, 0.5) (2 valleys). Here k is in the reciprocal axes of the conventional cell. Valleys with a barrier of under 15 meV between them count as one.", "BoltzTraP2 interpolated the bands from 655 k-points that symmetry leaves distinct, and misses further points in and around the overlap by about 7 meV.", "If the real crystal has a gap, even HSE06 may leave it too narrow or closed, since the structure was relaxed without one, which can move the bonds that set it.", "The undoped crystal's own electrons and holes change the coefficient by 10 μV/K or more up to 10²¹ per cm³ at 300 K, up to 10²¹ at 600 K and up to 10²¹ at 900 K, and the second set's often at heavier doping and lower temperature too. Those values, of which some even have their sign reversed, hang on the overlap, and on giving electrons and holes the same relaxation time.", "The undoped values hang on the overlap, and the coefficient above all on the assumption that electrons and holes have the same relaxation time.", "The highest power factor is sought among the dopings of 10¹⁷ to 10²¹ per cm³ that give the coefficient the carriers' own sign, and leave the Fermi level within 0.5 eV of the overlap. At 300, 600 and 900 K it is still rising at one of those limits. At 300, 600 and 900 K its coefficient is under 100 μV/K in size, so the carriers' own conduction of heat would leave a poor thermoelectric."]}, "run_times": {"this_property": ["r²SCAN+SOC single point with band energies, 16 runs (18 atoms, 192 k-points): from 31 s (bands at 6 k-points) to 2.0 min (bands at 65 k-points) on 16 vCPUs (AMD EPYC), summing to 18 min.", "Gaussian-process model of a hybrid's correction to the bands, 4 runs: 1 s each on 4 vCPUs (AMD EPYC), summing to 4 s.", "HSE06+SOC single point with band energies, 7 runs (18 atoms, 16 k-points, bands at 6 k-points, light settings): 84 s to 1.8 min each on 32 vCPUs (AMD EPYC), summing to 11 min.", "BoltzTraP2, band interpolation and Boltzmann transport (18 atoms, 16 bands, 655 irreducible k-points): 13 s on 4 vCPUs (AMD EPYC).", "BoltzTraP2, band interpolation and search for valleys (18 atoms, 16 bands, 655 irreducible k-points): 7 s on 4 vCPUs (AMD EPYC).", "Together these used 11 vCPU-hours."]}}